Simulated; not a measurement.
{"step": "SiFCH3* → SiCH3* + F*", "face": "PtSi(011)", "about": "Part of a network of reactions for the thermal atomic layer deposition of PtSi on itself. The slab was cut from the crystal at rev-vdW-DF2's lattice (a = 5.657, b = 3.626, c = 5.967 Å), and is 8.2 Å thick, with its lowest 50% of atoms held and Si outermost. In rev-vdW-DF2 it had the lowest surface energy of 37 endings of 9 low-index faces that aren't polar, each in its smallest cell, at chemical potentials midway between those of the film's equilibria with its two neighbouring solids. In rev-vdW-DF2's tests of this slab with Cl, CO and an adatom, a finer k-mesh than the energies' moved an energy of adsorption by up to 0.02 eV (1.4%), and more held layers by 0.11 eV (9.7%), where the percentages are of those energies' mean size.", "method": "Plane-wave PAW DFT in our DFT code. rev-vdW-DF2 made the structures and vibrations, from starts that learned potentials proposed, and r²SCAN+rVV10, optB88-vdW and RPBE are single points on those structures. optB88-vdW is close kin to rev-vdW-DF2, so their agreement shows little, and RPBE has no dispersion, so it binds large fragments too weakly. A star marks what is adsorbed. Each fragment is alone in its cell on a clean face, where a film that grows is crowded and rough. Energies are electronic, with no zero-point energy unless they say so. The slab is Pt48Si48, with its lowest 48 atoms held, in a cell of 1.58 nm² by 25 Å, with a dipole correction. Its k-mesh is 2×2 shifted for structures and 2×2 shifted for energies, which are extrapolated from a Gaussian smearing of 0.2 eV. Each energy had a search for lower electronic states. rev-vdW-DF2's also tested for a magnet, and the other methods have spin only where it found one. Wavenumbers are with the slab held still, so by the reduced mass the stretch of a bond to one of its atoms is too low, by up to about half where that atom is much the lighter. Reactants and products are each at their lowest found, and apart, from runs that aren't among those timed here. Atoms count as bonded within 1.22 times the sum of their covalent radii plus 0.1 Å, and hollows of different stacking aren't told apart.", "search": "The learned potential PET-MAD began 18 scans and 40 guesses with the bonds half made, and refined the lowest, which it also tried at 24 other places. Another learned potential climbed from 32 copies of the lowest tops. DFT tried 4 of the lowest paths, and a lower one may exist. Moves between sites and conformers are taken to be faster than the step. One calculator jumped between all these structures, which is the likely cause of any warning on its trajectory's energy.", "known_errors": ["Against 15 barriers of small molecules on Ru, Rh, Ir and NiAl, derived from measurements (three are those of functionals that match molecular beams, one of them RPBE), the mean absolute error was 0.41 eV (46% of the mean size) in rev-vdW-DF2, 0.50 (55%) in r²SCAN+rVV10, 0.35 (39%) in optB88-vdW and 0.16 (18%) in RPBE. On average rev-vdW-DF2 put the 7 from the gas 0.56 eV (77%) too low, the 5 splittings on the surface 0.29 eV (31%) too low and the 3 recombinations 0.28 eV (22%) too high. In rev-vdW-DF2, 29 differences between them of over 0.2 eV (0.87 on average) were 58% off, and 86% had the right sign. So rev-vdW-DF2 missed our pass mark (0.2 eV and 25%, with differences under 50% off and 85% right in sign). RPBE met it. Trends between faces are barely tested. No measured case had a halogen, a precursor or a large ligand, or was on Mo or a silicide.", "A random 162 steps were searched again on PET-MAD alone, about three times as hard and from another seed. In rev-vdW-DF2 its top was over 0.1 eV lower (about 14% of a typical barrier) in 24, and that much higher in 11. Only 10 of the lower ones were converged saddles that lead to the products, and those were at most 0.5 eV lower.", "As a test of the program alone, VASP made r²SCAN+rVV10 single points on the same structures for 1099 steps of smaller fragments without spin. Its barriers differed from our DFT code's by a mean 0.004 eV (0.6% of their mean size), and by at most 0.03."], "outcome": "The top is a saddle that was converged on DFT's forces, with a negative curvature along its mode. DFT relaxations from its two sides gave the structures before and after it. Those could stop at 0.05 eV/Å, so either may be a shelf and no true minimum.", "top_above_the_reactants_eV": {"rev-vdW-DF2": 0.42, "r²SCAN+rVV10": 0.51, "optB88-vdW": 0.46, "RPBE": 0.77, "range": "0.35 eV, 65% of their mean size (0.09 eV without RPBE)"}, "reaction_energy_eV": {"rev-vdW-DF2": -0.48, "r²SCAN+rVV10": -0.49, "optB88-vdW": -0.44, "RPBE": -0.28, "range": "0.21 eV, 50% of their mean size (0.05 eV without RPBE)", "signs": "agree"}, "rates": {"about": "By transition-state theory, at kT/h over the highest in free energy of the top and the two sides, with no tunnelling, diffusion or count of equivalent paths. Where two fragments meet, a constant is per site, and is to be multiplied by both coverages. The adsorbate's atoms vibrate harmonically on a rigid slab, with imaginary modes and those under 50 cm⁻¹ raised to that, which understates the entropy of what is loosely bound.", "°C": [200, 300, 400], "forward": {"rev-vdW-DF2_zero_point_change_to_the_top_eV": -0.02, "rev-vdW-DF2_prefactor_over_the_top_at_300_°C_per_s": "1.2e+12", "log10_rate_constant_per_s": {"rev-vdW-DF2": [7.9, 8.6, 9.1], "r²SCAN+rVV10": [6.9, 7.8, 8.5], "optB88-vdW": [7.3, 8.2, 8.8], "RPBE": [4.0, 5.5, 6.5], "range": [3.9, 3.1, 2.6], "range_without_RPBE": [1.0, 0.8, 0.6]}}, "backward": {"rev-vdW-DF2_zero_point_change_to_the_top_eV": -0.01, "rev-vdW-DF2_prefactor_over_the_top_at_300_°C_per_s": "2.8e+12", "log10_rate_constant_per_s": {"rev-vdW-DF2": [3.0, 4.7, 5.8], "r²SCAN+rVV10": [1.9, 3.8, 5.1], "optB88-vdW": [3.0, 4.6, 5.8], "RPBE": [1.3, 3.3, 4.7], "range": [1.7, 1.4, 1.1], "range_without_RPBE": [1.1, 0.9, 0.7]}}}, "in_rev-vdW-DF2": {"apart": {"SiFCH3*": "Si to 2 Si", "SiCH3*": "Si to 2 Pt and 1 Si", "F*": "F to 1 Si"}, "along_the_path": {"before": {"eV_against_the_top_on_the_structures_mesh": -0.34, "parting_Si5–F6_Å": 1.62, "bonded": "Si to 2 Pt"}, "top": {"eV_against_the_top_on_the_structures_mesh": 0.0, "parting_Si5–F6_Å": 2.22, "bonded": "Si to 2 Pt; F to 1 Si"}, "after": {"eV_against_the_top_on_the_structures_mesh": -0.81, "parting_Si5–F6_Å": 4.0, "bonded": "Si to 3 Pt and 2 Si; F to 1 Si"}}, "at_the_top": {"bonds_to_the_slab_Å": {"Si5–Pt(s)": [2.33, 2.34], "F6–Si(s)": [1.72]}, "own_bonds_Å": {"C1–H2": 1.1, "C1–H3": 1.1, "C1–H4": 1.1, "C1–Si5": 1.86, "Si5–F6": 2.22}, "bader_charge_e": 0.32, "bader_charges_e": {"C1": -0.75, "H2": 0.05, "H3": 0.05, "H4": 0.05, "Si5": 1.79, "F6": -0.87}, "work_function_eV": {"clean": 5.07, "with_it": 4.67}, "d_band_centre_of_the_bonded_atoms_when_clean_eV": -3.4, "largest_move_of_a_slab_atom_Å": 0.31, "wavenumbers_cm-1": "98i 89 121 149 168 193 272 294 474 698 737 753 1214 1378 1385 2939 3023 3037", "structure_Å": "C1 0.00 0.00 2.56; H2 0.13 1.09 2.57; H3 -0.76 -0.27 3.30; H4 0.95 -0.49 2.81; Si5 -0.57 -0.47 0.85; F6 -0.19 -2.61 1.34; Pt(s) 0.65 -0.83 -1.12; Pt(s) -2.25 0.06 -0.67; Si(s) 0.37 -3.14 -0.20"}}, "run_times": ["a search for a fragment's poses with the learned potential PET-MAD (102 atoms): 669 s on 16 vCPUs (Intel Xeon).", "a search for a step's saddles with the learned potential PET-MAD (102 atoms): 1,254 s on 16 vCPUs (AMD EPYC).", "rev-vdW-DF2 search for a saddle and its ends in our DFT code, with the learned potential PET-MAD choosing the steps, 2 runs (102 atoms): 802 to 2,581 s each on 16 vCPUs (AMD EPYC, Intel Xeon).", "rev-vdW-DF2 relaxation of a slab in our DFT code (96 atoms): 43 s on 16 vCPUs (AMD EPYC).", "rev-vdW-DF2 single point on a slab in our DFT code, with a search for lower electronic states, 3 runs (96 to 102 atoms): 25 to 664 s each on 16 vCPUs (AMD EPYC, Intel Xeon).", "r²SCAN+rVV10 single point on a slab in our DFT code, with a search for lower electronic states, 2 runs (96 to 102 atoms): 137 to 290 s each on 16 vCPUs (AMD EPYC, Intel Xeon).", "optB88-vdW single point on a slab in our DFT code, with a search for lower electronic states, 2 runs (96 to 102 atoms): 42 to 54 s each on 16 vCPUs (AMD EPYC).", "RPBE single point on a slab in our DFT code, with a search for lower electronic states, 2 runs (96 to 102 atoms): 25 to 34 s each on 16 vCPUs (AMD EPYC).", "searches for saddles and their ends with a learned potential, and not DFT (102 atoms): 30 s on one shared H100.", "rev-vdW-DF2 force constants of an adsorbate by finite differences in our DFT code (102 atoms): 1,069 s on 16 vCPUs (AMD EPYC)."]}